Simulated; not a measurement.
{"formula": "Hf2ON2", "space_group": "P1", "property": "spin–orbit splittings at the band edges", "method": {"name": "r²SCAN with spin–orbit coupling", "program": "dft", "known_error": "In our tests on 11 semiconductors with no atom heavier than tellurium, r²SCAN's split-off energies were typically 5% under the measured ones (in Carrier and Wei, arXiv:cond-mat/0403409), while its gaps are usually too narrow, and its spin splittings have had only one test against measurement (Sakano et al., arXiv:1205.3005)."}, "notes": ["The bands, and so the gap, were made self-consistent with spin–orbit coupling, with no atom moved.", "Coordinates of k are in the reciprocal axes of the conventional cell.", "The remaining notes are on the crystal's structure and ground state.", "The gap in r²SCAN is typically 20 to 30% too narrow, by our tests."], "values": {"r²SCAN_gap_without_the_coupling_eV": 2.4, "r²SCAN_gap_with_the_coupling_eV": 2.38, "valence_top_at": "near k = (0.29, 0.42, −0.33)", "conduction_bottom_at": "Γ", "valence_spin_splitting_meV": 22, "conduction_spin_splitting_meV": 0, "conduction_spin_splitting_coefficient_α_eV_Å": 0.06}, "structure": {"cell": {"a": 8.697, "b": 8.698, "c": 8.706, "alpha": 109.46, "beta": 109.44, "gamma": 109.44}, "sites": [["Hf", "1a", 0, 0, 0], ["Hf", "1a", 0.0024, 0.499, 0.4997], ["Hf", "1a", 0.046, 0.751, 0.2191], ["Hf", "1a", 0.2244, 0.9703, 0.6752], ["Hf", "1a", 0.2481, 0.7062, 0.9663], ["Hf", "1a", 0.2677, 0.233, 0.4878], ["Hf", "1a", 0.2856, 0.4671, 0.2504], ["Hf", "1a", 0.4765, 0.6824, 0.7277], ["Hf", "1a", 0.5059, 0.9309, 0.4324], ["Hf", "1a", 0.5115, 0.4409, 0.9394], ["Hf", "1a", 0.55, 0.2652, 0.2307], ["Hf", "1a", 0.7222, 0.9687, 0.1861], ["Hf", "1a", 0.758, 0.7123, 0.4596], ["Hf", "1a", 0.7695, 0.224, 0.9807], ["Hf", "1a", 0.7974, 0.478, 0.7624], ["Hf", "1a", 0.977, 0.1885, 0.7184], ["O", "1a", 0.2726, 0.7725, 0.7501], ["O", "1a", 0.2906, 0.1996, 0.2319], ["O", "1a", 0.4834, 0.1662, 0.934], ["O", "1a", 0.4826, 0.9946, 0.2104], ["O", "1a", 0.5342, 0.7387, 0.5207], ["O", "1a", 0.7101, 0.1833, 0.6989], ["O", "1a", 0.9864, 0.9847, 0.2427], ["O", "1a", 0.9951, 0.9436, 0.7436], ["N", "1a", 0.0218, 0.7576, 0.9603], ["N", "1a", 0.0308, 0.4467, 0.7323], ["N", "1a", 0.0325, 0.263, 0.0029], ["N", "1a", 0.2148, 0.4504, 0.4589], ["N", "1a", 0.2243, 0.2264, 0.7104], ["N", "1a", 0.2522, 0.677, 0.2006], ["N", "1a", 0.3097, 0.9976, 0.4844], ["N", "1a", 0.4955, 0.6884, 0.9836], ["N", "1a", 0.5168, 0.488, 0.1991], ["N", "1a", 0.5309, 0.4601, 0.698], ["N", "1a", 0.7259, 0.9446, 0.9208], ["N", "1a", 0.7415, 0.4806, 0.5045], ["N", "1a", 0.7696, 0.9604, 0.4373], ["N", "1a", 0.7922, 0.4895, 0.0181], ["N", "1a", 0.7971, 0.2505, 0.2408], ["N", "1a", 0.988, 0.7128, 0.4304]], "relaxed_in": "r²SCAN", "starting_structure": "a calculated one from the Materials Project"}, "ground_state": {"method": "r²SCAN", "program": "dft", "energy_above_hull_meV_per_atom": 1, "magnetic_order": "none"}, "notes_on_the_results": {"notes": ["Without the coupling, neither edge is a threefold level that lies clear of the other bands, so no split-off energy is given.", "Spins at the valence edge: the band's two branches lie 22 meV apart. The edge lies 0.191 Å⁻¹ from the zone-boundary point k = (0.5, −0.5, 0.5), where time reversal makes them meet, and 45 meV higher than the band there. That is more than the splitting, so the edge has been moved by something else, and no linear coefficient describes it. Close to that point the band's branches part by 2αk, with α of 0.14 eV Å roughly along [3 2 −1] and under 0.05 across it, which doesn't count as the edge's.", "Spins at the conduction edge: the band's two branches lie within 1 meV of each other. Near Γ they part by 2αk, with a linear coefficient α of 0.06 eV Å roughly along [3 0 1] and under 0.05 across it. The spins mix Rashba's pattern with a radial one. Their component along any one axis makes up at most 59% of their squared length, with each direction of k weighted by its splitting squared. Rashba's pattern makes up 44% of the spins' squared length, with the same weights."]}, "run_times": {"this_property": ["r²SCAN+SOC single point with band energies (40 atoms, 3×3×3 k-mesh, with a search for the band edges over many further k-points): 7.5 min on 16 vCPUs (AMD EPYC)."]}}